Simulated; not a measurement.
{"formula": "CrMnFe6", "space_group": "R-3m", "property": "magnetic ground state among collinear orders", "method": {"name": "r²SCAN", "program": "dft", "known_error": "On metals of V to Ni other than oxides and halides in our tests, it told rightly whether a magnet has a net moment or is an antiferromagnet in 82 of 96, made strong magnets' net moments 14% too large on average, and gave moments to 13 of 22 that have no magnetic order. Its competing phases and elements may have used any of our builds. Put on one zero, their energies agreed within 0.13 meV per atom in nine of ten, but about one magnetic run in fifty ended in another state."}, "notes": ["The moments are spins alone, and a site's is that within a sphere whose radius is about 0.4 of its atom's shortest bond.", "A label such as Fe1 counts that element's sites, in the structure's order.", "Moments that are too large can reverse the polarisation's sign, as they do in iron.", "r²SCAN puts the magnetic metals Cr, Fe and Co too low in energy beside many of their compounds, so one that has been made can seem unstable, most of all where that element is among its competing phases.", "In our tests r²SCAN made most magnetic metals' net moments too large, a few by over half. A weak moment can be several times too large, and even a large one may not be real."], "caution": "Some of these results are doubtful; see the notes after them.", "structure": {"cell": {"a": 4.099, "c": 19.961}, "sites": [["Cr", "3a", 0, 0, 0], ["Mn", "3b", 0, 0, 0.5], ["Fe", "6c", 0, 0, 0.1239], ["Fe", "6c", 0, 0, 0.2485], ["Fe", "6c", 0, 0, 0.3746]], "relaxed_in": "r²SCAN", "starting_structure": "a calculated one from the Alexandria database"}, "values": {"magnetic_order": "ferrimagnetic", "kind_of_order_is_decided_in_this_method": true, "net_moment_μB_per_formula_unit": 16.2, "magnetisation_T": 1.95, "site_moments_μB": {"Cr": -2.52, "Mn": 3.25, "Fe1": 2.76, "Fe2": 2.71, "Fe3": 2.77}, "spin_polarisation_at_fermi_level_percent": -33, "list_of_orders": [{"order": "the ground state's order (spins opposed in all of the Cr–Fe1 pairs at 2.47 Å, none of the Fe1–Fe2 pairs at 2.49 Å and none of the Fe3–Mn pairs at 2.50 Å)", "energy_meV_per_magnetic_atom": 0}, {"order": "Cr and Mn opposed to Fe (spins opposed in all of the Cr–Fe1 pairs at 2.47 Å, none of the Fe1–Fe2 pairs at 2.49 Å and all of the Fe3–Mn pairs at 2.50 Å)", "energy_meV_per_magnetic_atom": 60}, {"order": "spins opposed in half of the Cr–Fe1 pairs at 2.47 Å, none of the Fe1–Fe2 pairs at 2.49 Å and none of the Fe3–Mn pairs at 2.50 Å (2.0 μB on Cr)", "energy_meV_per_magnetic_atom": 104}]}, "ground_state": {"method": "r²SCAN", "program": "dft", "energy_above_hull_meV_per_atom": 97}, "notes_on_the_results": {"notes": ["By their coarse meshes of k-points, the list's energies can be several meV off.", "The polarisation is averaged over about 0.1 eV, and is negative since it favours the minority spin.", "Spins are opposed in all of the Cr–Fe1 pairs at 2.47 Å and in none of the Fe1–Fe2 pairs at 2.49 Å.", "This is the lowest state found from 62 collinear starts. The list's distances and energies, per Cr or Mn or Fe atom, are from rougher runs with fewer k-points, on the structure relaxed from parallel spins. Some spins of a parallel start turned over by themselves, so there is no relaxed parallel state to compare with. The list leaves out further states, from +116 up."]}}